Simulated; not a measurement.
{"formula": "BaCd2SbAs", "space_group": "P3m1", "property": "relaxed structure and formation energy", "method": {"name": "r²SCAN+rVV10", "program": "dft"}, "notes": ["A learned potential took the relaxation's first steps, and DFT finished it. No distortion of lower symmetry was looked for, except any that an order of spins or orbitals brings, so the crystal may be unstable against one.", "The values with spin–orbit coupling rest on a further run, with no atom moved. All the others leave it out.", "The hull is built from a list of measured and predicted phases of these elements, in the same method. Most of those were relaxed by a learned potential and then loosely by DFT, which in a few left the potential's cell as it was.", "A label such as Cd1 counts that element's sites, in the structure's order.", "The formation energy is relative to bcc Ba, hcp Cd, rhombohedral Sb and grey As.", "Our list of phases has no other structure of this formula, so none was compared."], "caution": "Some of these results are doubtful; see the notes after them.", "structure": {"cell": {"a": 4.659, "c": 7.891}, "sites": [["Ba", "1a", 0, 0, 0], ["Cd", "1b", "1/3", "2/3", 0.3478], ["Cd", "1c", "2/3", "1/3", 0.6041], ["Sb", "1b", "1/3", "2/3", 0.7215], ["As", "1c", "2/3", "1/3", 0.2463]], "relaxed_in": "r²SCAN+rVV10", "before_relaxation": {"source": "a calculated one from the Open Quantum Materials Database", "space_group": "P3m1", "cell": {"a": 4.72, "c": 7.946}, "sites": [["Ba", "1a", 0, 0, 0], ["Cd", "1b", "1/3", "2/3", 0.3461], ["Cd", "1c", "2/3", "1/3", 0.6066], ["Sb", "1b", "1/3", "2/3", 0.723], ["As", "1c", "2/3", "1/3", 0.248]]}}, "values": {"formation_energy_eV_per_atom": -0.726, "energy_above_hull_meV_per_atom": 16, "cohesive_energy_eV_per_atom": 2.87, "band_gap_eV": 0.0, "states_at_fermi_level_per_eV_per_atom": 0.004, "unenhanced_sommerfeld_coefficient_mJ_per_K2_per_mol_of_atoms": 0.01, "density_g_per_cm3": 6.26, "volume_Å3_per_atom": 29.66, "magnetic_order": "none", "formation_energy_with_spin_orbit_eV_per_atom": -0.727, "band_gap_with_spin_orbit_eV": 0.0, "states_at_fermi_level_with_spin_orbit_per_eV_per_atom": 0.005, "dimensions_of_bonding": 3, "is_polar": true, "nearest_neighbours_Å": {"Cd–As": 2.81, "Cd–Sb": 2.84, "Ba–As": 3.32}, "neighbours": {"Ba": "3 As at 3.32 Å and 3 Sb at 3.47 Å", "Cd1": "3 As at 2.81 Å, 1 Sb at 2.95 Å and 3 Cd at 3.36 Å", "Cd2": "1 As at 2.82 Å, 3 Sb at 2.84 Å and 3 Cd at 3.36 Å", "Sb": "4 Cd (3 at 2.84 and 1 at 2.95 Å) and 3 Ba at 3.47 Å", "As": "4 Cd (3 at 2.81 and 1 at 2.82 Å) and 3 Ba at 3.32 Å"}, "shortest_distances_of_other_pairs_Å": {"Ba–Cd": 3.84}, "lowest_mixture_of_other_formulas": [{"formula": "BaCd2As2", "space_group": "P-3m1", "share_of_atoms": 0.5, "formation_energy_eV_per_atom": -0.803, "structure_is_from": "the Materials Project"}, {"formula": "BaCd2Sb2", "space_group": "P-3m1", "share_of_atoms": 0.5, "formation_energy_eV_per_atom": -0.682, "structure_is_from": "the Materials Project"}], "energy_above_that_mixture_meV_per_atom": 16}, "notes_on_the_results": {"notes": ["The states at the Fermi level are averaged over about 0.1 eV. The mesh of k-points doesn't resolve so few, so they and the Sommerfeld coefficient are only rough.", "Through its 3 As, Ba shares edges with 3 Cd, and corners with 6 Ba (Ba–As–Ba 89°) and 6 Cd. Through its 3 As, Cd1 shares edges with 3 Ba, and corners with 3 Ba and 9 Cd (Cd–As–Cd 73 to 112°). Through its 1 As, Cd2 shares corners with 3 Ba and 3 Cd (Cd–As–Cd 73°). That count leaves out Sb.", "No lower state came from starting with parallel spins.", "Any gap is under 0.05 eV, as the valence and conduction bands touch or nearly do.", "With spin–orbit coupling it has no gap, as the valence and conduction bands touch.", "Its bands, in r²SCAN+rVV10, touch or overlap only slightly, and that functional can close a real gap."], "on_the_method": {"known_error": "On compounds with a large volume per atom in our tests, it missed measured formation enthalpies by 0.06 eV per atom and volumes by 1.7% on average. Its competing phases and elements may have used any of our builds. Put on one zero, their energies agreed within 0.13 meV per atom in nine of ten, but about one magnetic run in fifty ended in another state."}}, "run_times": {"relaxation_and_ground_state": ["The learned potential PET-MAD, first guess at the structure, which DFT may not use (5 atoms): 18 s on 4 vCPUs (AMD EPYC).", "r²SCAN+rVV10 single point, 5 runs (5 atoms): from 9 s (75 k-points, spin-polarised) to 25 s (756 k-points) on 4 vCPUs (Intel Xeon), summing to 89 s.", "r²SCAN+rVV10 relaxation (5 atoms, 288 k-points, 5 steps): 28 s on 4 vCPUs (Intel Xeon).", "r²SCAN+rVV10 single point with band energies, 2 runs (5 atoms, 375 k-points): 14 s (bands at 190 k-points) and 28 s (bands at 627 k-points) on 16 vCPUs (Intel Xeon).", "r²SCAN+rVV10 single point with band energies (5 atoms, 375 k-points, bands at 4 k-points): 10 s on 4 vCPUs (AMD EPYC).", "r²SCAN+rVV10 single point with density of states (5 atoms, 196 k-points, 1,568-point k-mesh for the density of states): 43 s on 4 vCPUs (Intel Xeon).", "r²SCAN+rVV10+SOC single point with density of states (5 atoms, 196 k-points, 1,568-point k-mesh for the density of states): 71 s on 16 vCPUs (Intel Xeon).", "r²SCAN+rVV10+SOC single point with band energies, 2 runs (5 atoms, 196 k-points): 6 s (bands at 9 k-points) and 17 s (with a search for the band edges over many further k-points) on 16 vCPUs.", "Together these used 49 vCPU-minutes."]}}